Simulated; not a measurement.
{"formula": "TiVFeRu", "space_group": "P4mm", "property": "orbital make-up of the electronic states", "method": {"name": "r²SCAN, with Löwdin's projections of the states", "program": "our DFT code", "known_error": "In our tests on 61 crystals, our DFT code and VASP agreed within 0.05 eV on a centre and 1 point on a share nine times in ten, but another choice of orbitals often changes a share by 10 to 60% of itself, and typically moves a centre by 0.1 eV, or by 0.3 for an early metal's d and 0.7 for a metal's p."}, "notes": ["Our DFT code projects the states on free atoms' orbitals, made orthogonal by Löwdin's method, and our own script averages over energy, so counts and shares are approximate.", "A shell's centre is the mean energy of the middle 80% of its filled states, over all its element's atoms, and its marks are the means around their 10% and 90% points. Its count includes its share of the bonds, so a formally empty shell has one too.", "Energies are from the Fermi level, and states are counted down to −12 eV, or −17 for Ti 3d and V 3d. A shell may have gaps between its marks, so its centre is a mean and needn't be a level. Weight in a distant band can pull a mark far out, and the centre too.", "Densities of states are of both spins, and are converged to about 5%, except beside narrow peaks and in dips. Those at the Fermi level are averaged over about 0.1 eV, so beside a steep edge they take in its tail.", "The rest of the states lies in shells that aren't named, such as most elements' outer s, or in no orbital, as between the atoms. Most metals' empty p shells aren't projected on, so their neighbours' counts and shares take in part of that weight.", "The remaining notes are on the crystal's structure and ground state.", "r²SCAN puts the magnetic metals Cr, Fe and Co too low in energy beside many of their compounds, so one that has been made can seem unstable, most of all where that element is among its competing phases.", "r²SCAN can give a metal moments that are too large, or that the real one lacks, and can choose the wrong order."], "structure": {"cell": {"a": 2.992, "c": 5.971}, "sites": [["Ti", "1a", 0, 0, 0], ["V", "1a", 0, 0, 0.4851], ["Fe", "1b", 0.5, 0.5, 0.254], ["Ru", "1b", 0.5, 0.5, 0.7363]], "relaxed_in": "r²SCAN", "starting_structure": "a calculated one from the Alexandria database"}, "values": {"filled_shells": {"Ti 3d": {"electrons_per_atom": 2.9, "centre_eV": -2.43, "lower_mark_eV": -4.5, "upper_mark_eV": -0.7}, "V 3d": {"electrons_per_atom": 3.8, "centre_eV": -2.56, "lower_mark_eV": -4.5, "upper_mark_eV": -0.6}, "Fe 3d": {"electrons_per_atom": 6.8, "centre_eV": -2.44, "lower_mark_eV": -4.0, "upper_mark_eV": -0.9}, "Ru 4d": {"electrons_per_atom": 7.4, "centre_eV": -3.26, "lower_mark_eV": -4.8, "upper_mark_eV": -1.6}}, "states_at_the_fermi_level_per_eV_per_atom": 0.68, "mean_states_per_eV_per_atom_in_ranges_from_the_fermi_level": {"−1.5 to 0 eV": 0.73, "−0.3 to 0 eV": 0.6, "0 to 0.3 eV": 0.82, "0 to 1.5 eV": 1.4}, "shares_at_the_fermi_level_percent": {"V 3d": 38, "Ti 3d": 20, "Fe 3d": 19, "Ru 4d": 10, "the rest": 13}, "states_at_the_fermi_level_per_eV_per_atom_of_its_element": {"Ti 3d": 0.54, "V 3d": 1.02, "Fe 3d": 0.52, "Ru 4d": 0.27}}, "ground_state": {"method": "r²SCAN", "program": "our DFT code", "energy_above_hull_meV_per_atom": 124, "magnetic_order": "ferrimagnetic"}, "notes_on_the_results": {"notes": ["Within 1.5 eV of the Fermi level the density of states, per eV and atom and averaged over about 0.1 eV, is highest (2.02) at +1.25 eV. Within 1.5 eV of the Fermi level it is lowest (0.50) at −0.30 eV."]}, "run_times": {"this_property": ["Our DFT code, r²SCAN single point with density of states (4 atoms, 864 k-points, 5,324-point k-mesh for the density of states, spin-polarised): 2.1 min on 4 vCPUs (Intel Xeon)."]}}